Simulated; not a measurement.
{"formula": "C16H11F3N2O3", "space_group": "P-1", "property": "refractive index and optical absorption", "method": {"name": "r²SCAN+rVV10 by independent particles, moved to HSE06's gap, without excitons, local fields, phonons or spin–orbit coupling", "program": "dft", "known_error": "In our tests on three crystals of molecules or rare-gas atoms the refractive index was 6 to 9% too high, partly because their relaxed cells are denser than the measured ones."}, "notes": ["Local fields, which are strong in a molecule or a molecular ion, would lower the index most along its bonds, and can halve the birefringence, though they hardly changed a carbonate's.", "The onsets rest on HSE06's gap, which is too narrow in such crystals, and leave out excitons, which lower a real edge and so take back much of that error, or reverse it. In our two tests, that gap lay 0.3 and 0.4 eV above the measured edge of absorption.", "Coordinates of k are in the reciprocal axes of the conventional cell.", "The remaining notes are on the crystal's structure and ground state.", "In a crystal of molecules, the gap in r²SCAN+rVV10 was typically 35 to 45% narrower than by G₀W₀ in our tests."], "caution": "The crystal's structure or ground state is in some doubt; see the notes after the results.", "values": {"refractive_index_at_long_wavelengths": 1.81, "electronic_permittivity": 3.29, "refractive_index_at_589_nm": 1.9, "refractive_index_at_589_nm_by_polarisation": {"at 49° from a": 1.61, "at 36° from b": 2.0, "at 21° from c": 2.07}, "birefringence_at_long_wavelengths": 0.352, "birefringence_at_589_nm": 0.466, "abbe_number": 9.6, "onset_of_direct_absorption_at_1_per_μm_eV": 3.36, "onset_above_band_gap_eV": 0.01, "onset_of_direct_absorption_at_10_per_μm_eV": 3.36, "direct_absorption_at_589_nm_per_μm": 0, "efficiency_of_an_ideal_solar_cell_0.5_μm_thick_by_direct_absorption_percent": 1.9}, "structure": {"cell": {"a": 7.037, "b": 9.912, "c": 11.087, "alpha": 70.45, "beta": 69.85, "gamma": 78.98}, "sites": [["C", "2i", 0.0039, 0.3397, 0.2233], ["C", "2i", 0.0698, 0.0186, 0.2322], ["C", "2i", 0.0851, 0.1377, 0.12], ["C", "2i", 0.0887, 0.3438, 0.4186], ["C", "2i", 0.1314, 0.5338, 0.7928], ["C", "2i", 0.1441, 0.3004, 0.3018], ["C", "2i", 0.163, 0.8867, 0.2159], ["C", "2i", 0.1881, 0.1284, 0.9906], ["C", "2i", 0.2208, 0.315, 0.4936], ["C", "2i", 0.2721, 0.8761, 0.087], ["C", "2i", 0.2813, -0.003, 0.9752], ["C", "2i", 0.3371, 0.2298, 0.261], ["C", "2i", 0.3391, 0.6239, 0.1671], ["C", "2i", 0.4103, 0.2416, 0.4534], ["C", "2i", 0.4529, 0.7865, 0.4622], ["C", "2i", 0.4688, 0.1997, 0.337], ["H", "2i", -0.0124, 0.0285, 0.3318], ["H", "2i", 0.0588, 0.5996, 0.5507], ["H", "2i", 0.1529, 0.7942, 0.3033], ["H", "2i", 0.1972, 0.2231, 0.9046], ["H", "2i", 0.1786, 0.3488, 0.5836], ["H", "2i", 0.1759, 0.6141, 0.212], ["H", "2i", 0.3655, -0.0142, 0.8765], ["H", "2i", 0.3871, 0.2019, 0.1678], ["H", "2i", 0.4096, 0.6173, 0.2429], ["H", "2i", 0.4092, 0.5388, 0.1203], ["H", "2i", 0.3829, 0.8559, 0.6951], ["O", "2i", 0.1837, 0.4348, 0.744], ["O", "2i", 0.2068, 0.5366, 0.8947], ["O", "2i", 0.3759, 0.7553, 0.0611], ["N", "2i", 0.0094, 0.726, 0.8627], ["N", "2i", 0.1324, 0.6578, 0.9334], ["F", "2i", 0.2808, 0.8687, 0.5024], ["F", "2i", 0.3956, 0.6633, 0.4633], ["F", "2i", 0.455, 0.1459, 0.6678]], "relaxed_in": "r²SCAN+rVV10", "starting_structure": "a measured one from the Crystallography Open Database"}, "ground_state": {"method": "r²SCAN+rVV10", "program": "dft", "energy_above_hull_meV_per_atom": 363, "magnetic_order": "none"}, "notes_on_the_results": {"notes": ["Every transition is moved up by 0.73 eV, which makes the least direct gap 3.36 eV, as in HSE06. That is also its band gap, to within 0.02 eV.", "The transition across r²SCAN+rVV10's least direct gap, at the zone-boundary point k = (0, 0, 0.5), is allowed: its Kane energy 2|p|²/m is 1.03 eV, as a mean over polarisations. That is summed over the 2 transitions within about 0.03 eV of the lowest.", "Some polarisation reaches 1 per μm at 3.36 eV, and at 3.56 eV all of them do, a spread of 0.19 eV. The first polarisation lies at 28° from c and the last at 52° from a, 89° apart.", "Up to 10 eV, the mean ε₂, smoothed by 0.1 eV, has 5 peaks, of which the lowest in energy and the most prominent are 4.9 at 3.5 eV, 3.0 at 4.7 eV, 3.8 at 6.0 eV and 0.82 at 8.8 eV.", "The remaining notes are on the crystal's structure and ground state.", "Its volume ends 9% smaller and its cell's a ends 6% shorter than in the measured structure from which it began. The calculation leaves out thermal and zero-point expansion."]}, "run_times": {"this_property": ["HSE06 single point with band energies (70 atoms, 18 k-points, bands at 7 k-points): 48 s on 32 vCPUs (Intel Xeon).", "r²SCAN+rVV10 single point with independent-particle optics (70 atoms, 36 k-points, 291 bands, k·p interpolation between the k-points): 89 s on 16 vCPUs (Intel Xeon).", "r²SCAN+rVV10 single point with independent-particle optics (70 atoms, 36 k-points, 1 k-point for the optics, 97 empty bands): 45 s on 16 vCPUs (AMD EPYC).", "Together these used 61 vCPU-minutes."]}}